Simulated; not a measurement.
{"formula": "LiBa2CuP2", "space_group": "P-6m2", "property": "spin–orbit splittings at the band edges", "method": {"name": "r²SCAN with spin–orbit coupling", "program": "dft", "known_error": "In our tests on 11 semiconductors with no atom heavier than tellurium, r²SCAN's split-off energies were typically 5% under the measured ones (in Carrier and Wei, arXiv:cond-mat/0403409), while its gaps are usually too narrow, and its spin splittings have had only one test against measurement (Sakano et al., arXiv:1205.3005)."}, "notes": ["The bands, and so the gap, were made self-consistent with spin–orbit coupling, with no atom moved."], "structure": {"cell": {"a": 4.338, "c": 8.966}, "sites": [["Li", "1a", 0, 0, 0], ["Ba", "2h", "1/3", "2/3", 0.2504], ["Cu", "1f", "2/3", "1/3", 0.5], ["P", "1b", 0, 0, 0.5], ["P", "1e", "2/3", "1/3", 0]], "relaxed_in": "r²SCAN", "starting_structure": "a calculated one from the Open Quantum Materials Database"}, "values": {"r²SCAN_gap_without_the_coupling_eV": 0.56, "r²SCAN_gap_with_the_coupling_eV": 0.55, "valence_top_at": "Γ", "conduction_bottom_at": "M", "valence_spin_splitting_meV": 0, "valence_spin_splitting_coefficient_α_eV_Å": "under 0.05", "conduction_spin_splitting_meV": 0, "conduction_spin_splitting_coefficient_α_eV_Å": "under 0.05"}, "ground_state": {"method": "r²SCAN", "program": "dft", "energy_above_hull_meV_per_atom": 22, "magnetic_order": "none"}, "notes_on_the_results": {"notes": ["Without the coupling, neither edge is a threefold level that lies clear of the other bands, so no split-off energy is given.", "Spins at the valence edge: the band's two branches lie within 1 meV of each other. Near Γ they have no splitting that is linear in k, or one with a coefficient under 0.05 eV Å.", "Spins at the conduction edge: the band's two branches lie within 1 meV of each other. Near M they have no splitting that is linear in k, or one with a coefficient under 0.05 eV Å. The fit gives about 0.029, which is too small to be resolved here.", "The remaining notes are on the crystal's structure and ground state.", "At its size, the gap in r²SCAN is typically 20 to 40% too narrow, by our tests, and can be under half the real one."]}, "run_times": {"this_property": ["r²SCAN+SOC single point with band energies (6 atoms, 108 k-points, with a search for the band edges over many further k-points): 11 s on 16 vCPUs (Intel Xeon)."]}}